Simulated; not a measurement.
{"formula": "Mn3Cr2Ti(PO4)6", "space_group": "P1", "property": "refractive index and optical absorption", "method": {"name": "r²SCAN+U by independent particles, moved to HSE06's gap, without excitons, local fields, phonons or spin–orbit coupling", "program": "dft", "known_error": "We have no test on magnets, and in our tests on 54 other crystals with direct gaps over 1.2 eV, it missed the refractive index measured below the gap by 3% on average."}, "notes": ["HSE06 can hold up moments and open a false gap in a compound that is really a metal, as many with one d electron or a mixed valence are.", "The onsets share the error of HSE06's gap. In our tests on 44 magnetic insulators of 3d metals, HSE06 missed the measured gap, mostly an edge of absorption, by 0.7 eV on average, and was usually too wide.", "Coordinates of k are in the reciprocal axes of the conventional cell.", "The remaining notes are on the crystal's structure and ground state.", "In our tests on oxides, the gap in r²SCAN with a U missed measured ones by 0.5 eV on average, and was about as often too wide as too narrow.", "r²SCAN+U can choose the wrong magnetic order, or give one to a crystal that really has none.", "With a U, an order of the d orbitals can distort a crystal far more than it really does."], "caution": "Some of these results are doubtful; see the notes after them.", "values": {"refractive_index_at_long_wavelengths": 1.93, "electronic_permittivity": 3.73, "refractive_index_at_589_nm": 1.9, "refractive_index_at_589_nm_by_polarisation": {"at 52° from a": 1.84, "nearly perpendicular to the ac plane": 1.9, "at 24° from c": 1.96}, "birefringence_at_long_wavelengths": 0.077, "birefringence_at_589_nm": 0.117, "abbe_number": null, "onset_of_direct_absorption_at_1_per_μm_eV": 1.4, "onset_above_band_gap_eV": 0.03, "onset_of_direct_absorption_at_10_per_μm_eV": 2.76, "direct_absorption_at_589_nm_per_μm": 0.03, "efficiency_of_an_ideal_solar_cell_0.5_μm_thick_by_direct_absorption_percent": 25.9}, "structure": {"cell": {"a": 8.261, "b": 8.263, "c": 8.389, "alpha": 62.34, "beta": 62.18, "gamma": 62.42}, "sites": [["Mn", "1a", 0, 0, 0], ["Mn", "1a", 0.2067, 0.2034, 0.2058], ["Mn", "1a", 0.7016, 0.7142, 0.7076], ["Cr", "1a", 0.3495, 0.3555, 0.352], ["Cr", "1a", 0.852, 0.8526, 0.8514], ["Ti", "1a", 0.501, 0.4996, 0.498], ["P", "1a", 0.0972, 0.7978, 0.4039], ["P", "1a", 0.3035, 0.5988, 0.9029], ["P", "1a", 0.4017, 0.0998, 0.7896], ["P", "1a", 0.5982, 0.9086, 0.2976], ["P", "1a", 0.8027, 0.4043, 0.102], ["P", "1a", 0.8998, 0.3112, 0.6035], ["O", "1a", 0.0316, 0.8171, 0.2566], ["O", "1a", 0.1038, 0.2983, 0.4565], ["O", "1a", 0.1038, 0.7472, 0.901], ["O", "1a", 0.1685, 0.9585, 0.3577], ["O", "1a", 0.2565, 0.0301, 0.8055], ["O", "1a", 0.2582, 0.5931, 0.4289], ["O", "1a", 0.282, 0.4448, 0.1052], ["O", "1a", 0.3553, 0.1704, 0.9458], ["O", "1a", 0.3719, 0.5161, 0.7429], ["O", "1a", 0.4309, 0.2586, 0.5861], ["O", "1a", 0.4356, 0.1107, 0.2799], ["O", "1a", 0.4584, 0.6696, 0.8713], ["O", "1a", 0.5146, 0.7466, 0.3653], ["O", "1a", 0.5962, 0.4275, 0.2593], ["O", "1a", 0.6083, 0.9429, 0.7798], ["O", "1a", 0.6676, 0.8825, 0.446], ["O", "1a", 0.7429, 0.9094, 0.0981], ["O", "1a", 0.7471, 0.3739, 0.5114], ["O", "1a", 0.7937, 0.6093, 0.9581], ["O", "1a", 0.8248, 0.2603, 0.0282], ["O", "1a", 0.8467, 0.4693, 0.6798], ["O", "1a", 0.8971, 0.1109, 0.7469], ["O", "1a", 0.9453, 0.7843, 0.6082], ["O", "1a", 0.9621, 0.3452, 0.1804]], "relaxed_in": "r²SCAN+U (U = 1.7 eV on Mn, 1 eV on Cr and 1.4 eV on Ti)", "starting_structure": "a calculated one from the Materials Project"}, "ground_state": {"method": "r²SCAN+U", "program": "dft", "energy_above_hull_meV_per_atom": 89, "magnetic_order": "ferrimagnetic", "kind_of_order_is_decided_in_this_method": false}, "notes_on_the_results": {"notes": ["Every transition is moved up by 1.23 eV, which makes the least direct gap 1.40 eV, as in HSE06. The band gap in HSE06 is 1.37 eV, and without phonons nothing is absorbed between the two.", "The transition across r²SCAN+U's least direct gap, at the zone-boundary point k = (0.5, 0.5, 0), is forbidden or nearly so: its Kane energy 2|p|²/m is under 0.01 eV. No transition at that point up to 3.0 eV higher has a mean Kane energy of 1 eV.", "The polarisations' onsets lie close together: their spread, from where one reaches 1 per μm to where all do, is 0.05 eV.", "Up to 8 eV, the mean ε₂, smoothed by 0.1 eV, has 6 peaks, of which the lowest in energy and the most prominent are 1.1 at 1.6 eV, 1.5 at 2.8 eV, 1.1 at 4.1 eV and 2.5 at 6.3 eV.", "Light of 589 nm lies above the direct gap, so the index there is the real part of a complex one, which we haven't tested and which can change fast with the wavelength. The mean index rises by 0.2516 from 656 to 486 nm, for an Abbe number of 3.6, which doesn't count, since the crystal absorbs at or near those wavelengths.", "Sunlight (AM1.5G) offers 34.1 mA/cm² above the band gap of 1.37 eV, of which a film 500 nm thick on a mirror, with no reflection at its front, absorbs 26.4. With only the radiative loss of a perfect absorber with that gap, a film's efficiency would be 25.9%. That is as uncertain as the absorption near the edge.", "The shift exceeds the gap that it corrects, so the strength of the absorption near the edge is uncertain. Where that absorption is strong, the index is uncertain too, even at long wavelengths. In a magnet one shift for all transitions is crude, and those within an ion's own shell, which colour many such crystals, are missing.", "The remaining notes are on the crystal's structure and ground state.", "The crystal's relaxation began in space group R3 with 36 atoms in the primitive cell, and didn't keep that symmetry.", "The magnetic order is undecided, since the lowest states are too close to rank with confidence.", "The gap depends on the order: in r²SCAN+U and on the same k-points, another state, with opposed spins and no net moment, has a gap that is 0.08 eV wider."]}, "run_times": {"this_property": ["HSE06 single point with band energies (36 atoms, 3×3×3 k-mesh, bands at 8 k-points, spin-polarised): 95 s on 32 vCPUs (AMD EPYC).", "r²SCAN+U single point with independent-particle optics (36 atoms, 6×6×6 k-mesh, 260 bands, k·p interpolation between the k-points, spin-polarised): 11 min on 16 vCPUs (AMD EPYC).", "r²SCAN+U single point with independent-particle optics (36 atoms, 6×6×6 k-mesh, 1 k-point for the optics, 71 empty bands, spin-polarised): 18 min on 16 vCPUs (AMD EPYC).", "Together these used 8.4 vCPU-hours."]}}